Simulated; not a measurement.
{"formula": "RbSr2IO6", "space_group": "R-3", "property": "relaxed structure and formation energy", "method": {"name": "r²SCAN", "program": "dft", "known_error": "On oxides and halides in our tests, it missed measured formation enthalpies by 0.07 eV per atom and volumes by 1% on average. Its competing phases and elements may have used any of our builds. Put on one zero, their energies agreed within 0.13 meV per atom in nine of ten, but about one magnetic run in fifty ended in another state."}, "notes": ["A learned potential took the relaxation's first steps, and DFT finished it. No distortion of lower symmetry was looked for, except any that an order of spins or orbitals brings, so the crystal may be unstable against one.", "The values with spin–orbit coupling rest on a further run, with no atom moved. All the others leave it out.", "The hull is built from a list of measured and predicted phases of these elements, in the same method. Most of those were relaxed by a learned potential and then loosely by DFT, which in a few left the potential's cell as it was.", "The formation energy is relative to bcc Rb, fcc Sr (ferromagnetic in r²SCAN, unlike the real metal; the moments lower that metal by about 8 meV per Sr atom), solid I₂ and O₂ molecules.", "The gap in r²SCAN is typically 20 to 30% too narrow, by our tests."], "caution": "Some of these results are doubtful; see the notes after them.", "structure": {"cell": {"a": 6.297, "c": 14.43}, "sites": [["Rb", "3a", 0, 0, 0], ["Sr", "6c", 0, 0, 0.2707], ["I", "3b", 0, 0, 0.5], ["O", "18f", -0.0025, 0.2411, 0.423]], "relaxed_in": "r²SCAN", "before_relaxation": {"source": "a calculated one from the Alexandria database", "space_group": "R-3", "cell": {"a": 6.367, "c": 14.681}, "sites": [["Rb", "3a", 0, 0, 0], ["Sr", "6c", 0, 0, 0.2732], ["I", "3b", 0, 0, 0.5], ["O", "18f", 0.0019, 0.2434, 0.423]]}}, "values": {"formation_energy_eV_per_atom": -1.869, "energy_above_hull_meV_per_atom": 32, "cohesive_energy_eV_per_atom": 4.13, "band_gap_eV": 3.42, "gap_is_direct": false, "least_direct_gap_eV": 3.74, "density_g_per_cm3": 4.86, "volume_Å3_per_atom": 16.52, "magnetic_order": "none", "formation_energy_with_spin_orbit_eV_per_atom": -1.86, "band_gap_with_spin_orbit_eV": 3.42, "least_direct_gap_with_spin_orbit_eV": 3.75, "dimensions_of_bonding": 3, "is_polar": false, "nearest_neighbours_Å": {"I–O": 1.89, "Sr–O": 2.48, "Rb–O": 2.75}, "neighbours": {"Rb": "6 O at 2.75 Å [RbO₆ octahedron, angles 80 to 100°]", "Sr": "6 O (3 at 2.48 and 3 at 2.68 Å)", "I": "6 O at 1.89 Å [IO₆ octahedron]", "O": "1 I at 1.89 Å, 2 Sr at 2.48 and 2.68 Å and 1 Rb at 2.75 Å"}, "shortest_distances_of_other_pairs_Å": {"Rb–Sr": 3.75}, "lowest_mixture_of_other_formulas": [{"formula": "Sr5I2O12", "space_group": "Pnma", "share_of_atoms": 0.76, "formation_energy_eV_per_atom": -2.079, "structure_is_by_analogy": true}, {"formula": "Rb5IO6", "space_group": "C2/m", "share_of_atoms": 0.24, "formation_energy_eV_per_atom": -1.295, "structure_is_by_analogy": true}], "energy_above_that_mixture_meV_per_atom": 21}, "notes_on_the_results": {"notes": ["Through its 6 O, Sr shares a face with 1 I, edges with 3 Sr, and corners with 3 I. Through its 6 O, I shares faces with 2 Sr, and corners with 6 Sr. That count leaves out Rb.", "The crystal lies 32 meV per atom above another structure of this formula, one built by analogy with a form of NaSr₂IO₆, in space group P2_1/c. That structure has a formation energy of −1.901 eV per atom and 16.3 Å³ per atom, and is listed with 20 atoms in its primitive cell. On its own mesh of k-points, that structure's gap is 3.5 eV in r²SCAN.", "The relaxed crystal is itself among the listed phases, one from Alexandria.", "No moments survive from a start with parallel spins.", "The band gap is indirect, from the zone-boundary point k = (0.5, 0, 0.5) to Γ. The least direct gap lies at Γ. Here k is in the reciprocal axes of the conventional cell."]}, "run_times": {"relaxation_and_ground_state": ["The learned potential PET-MAD, first guess at the structure, which DFT may not use (10 atoms): 14 s on 4 vCPUs (Intel Xeon).", "r²SCAN single point, 2 runs (10 atoms): 6 s (50 k-points) and 8 s (4×4×4 k-mesh, spin-polarised) on 4 vCPUs (Intel Xeon 6975P-C).", "r²SCAN single point (10 atoms, 6×6×6 k-mesh): 8 s on 16 vCPUs (Intel Xeon).", "r²SCAN relaxation (10 atoms, 4×4×4 k-mesh, 6 steps): 14 s on 4 vCPUs (Intel Xeon Platinum 8488C).", "r²SCAN single point with band energies, 3 runs (10 atoms, 4×4×4 k-mesh): from 7 s (bands at 25 k-points) to 13 s (bands at 80 k-points) on 4 vCPUs (Intel Xeon), summing to 27 s.", "r²SCAN+SOC single point with band energies (10 atoms, 50 k-points, bands at 10 k-points): 12 s on 4 vCPUs (Intel Xeon 6975P-C).", "Together these used 7.5 vCPU-minutes."]}}